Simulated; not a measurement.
{"formula": "FeMoF5", "space_group": "C2/c", "property": "orbital make-up of the electronic states", "method": {"name": "r²SCAN+U (U = 2.5 eV on Fe and 2.7 eV on Mo), with Löwdin's projections of the states", "program": "our DFT code", "known_error": "In our tests on eleven compounds of Cr to Ni, VASP's U, which acts on other orbitals than our DFT code's, gave the d states 1 to 9 points more of the valence edge, in one made the lowest empty state another band's, and moved the d states' centre up by up to 0.4 eV and the anion's p down by up to 0.6 in the five where those were compared, while another choice of orbitals often changes a share by 10 to 60% of itself."}, "notes": ["Our DFT code projects the states on free atoms' orbitals, made orthogonal by Löwdin's method, and our own script averages over energy, so counts and shares are approximate.", "A shell's centre is the mean energy of the middle 80% of its filled states, over all its element's atoms, and its marks are the means around their 10% and 90% points. Its count includes its share of the bonds, so a formally empty shell has one too.", "What a shell has below the lowest energy that is counted, as in the 2s bands of N, O and F, is left out, so its count can be short.", "Energies are from the valence-band top, and states are counted down to −12 eV. A shell may have gaps between its marks, so its centre is a mean and needn't be a level. Weight in a distant band can pull a mark far out, and the centre too.", "The U lowers the filled states of the shell that it acts on and raises the empty ones, so these figures depend on its size.", "The shares of the highest filled and the lowest empty state are means over any states that are degenerate with them. Those within 0.3 eV can differ, since a flatter band nearby can outweigh that state.", "The rest of the states lies in shells that aren't named, such as most elements' outer s, or in no orbital, as between the atoms. At the lowest empty state it is so large that the named shells are a poor description. Most metals' empty p shells aren't projected on, so their neighbours' counts and shares take in part of that weight.", "The remaining notes are on the crystal's structure and ground state.", "The gap in r²SCAN+U may be too narrow, but a U on Mo or W can also open a gap in a crystal that is really a metal.", "r²SCAN+U can choose the wrong magnetic order, or give one to a crystal that really has none."], "caution": "The crystal's structure or ground state is in some doubt; see the notes after the results.", "values": {"filled_shells": {"Fe 3d": {"electrons_per_atom": 6.1, "centre_eV": -3.3, "lower_mark_eV": -6.4, "upper_mark_eV": -0.4}, "Mo 4d": {"electrons_per_atom": 3.8, "centre_eV": -3.2, "lower_mark_eV": -7.1, "upper_mark_eV": -0.8}, "F 2p": {"electrons_per_atom": 5.7, "centre_eV": -5.29, "lower_mark_eV": -7.0, "upper_mark_eV": -3.5}}, "shares_within_0.3_eV_of_the_valence_band_top_percent": {"Fe 3d": 93, "F 2p": 5, "Mo 4d": 1, "the rest": 1}, "shares_within_0.3_eV_of_the_conduction_band_bottom_percent": {"Fe 3d": 45, "Mo 4d": 22, "F 2p": 2, "the rest": 31}, "shares_of_the_highest_filled_state_percent": {"Fe 3d": 92, "F 2p": 7, "Mo 4d": 1, "the rest": 1}, "shares_of_the_lowest_empty_state_percent": {"Fe 3d": 39, "Mo 4d": 19, "F 2p": 1, "the rest": 42}, "other_spins_edge_below_the_valence_band_top_eV": 1.96, "other_spins_edge_above_the_conduction_band_bottom_eV": 0.26, "top_and_bottom_have_opposite_spins": false}, "structure": {"cell": {"a": 8.738, "b": 6.626, "c": 7.745, "beta": 115.49}, "sites": [["Fe", "4e", 0, 0.4954, 0.25], ["Mo", "4a", 0, 0, 0], ["F", "4e", 0, 0.1063, 0.25], ["F", "8f", 0.0197, 0.3049, 0.9648], ["F", "8f", 0.2427, 0.4574, 0.36]], "relaxed_in": "r²SCAN+U (U = 2.5 eV on Fe and 2.7 eV on Mo)", "starting_structure": "a calculated one from the Alexandria database"}, "ground_state": {"method": "r²SCAN+U", "program": "our DFT code", "energy_above_hull_meV_per_atom": 61, "magnetic_order": "ferrimagnetic"}, "notes_on_the_results": {"notes": ["The remaining notes are on the crystal's structure and ground state.", "The electrons with a U may settle in several states, and this is the lowest that a search found in this cell."]}, "run_times": {"this_property": ["Our DFT code, r²SCAN+U single point with density of states (14 atoms, 100 k-points, 968-point k-mesh for the density of states, spin-polarised): 53 s on 16 vCPUs (AMD EPYC)."]}}